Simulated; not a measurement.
{"formula": "Sr2CuGa3", "space_group": "Fmmm", "property": "magnetic ground state among collinear orders", "method": {"name": "r²SCAN", "program": "dft", "known_error": "On metals with no moment on V to Ni or in an f shell in our tests, it told rightly whether a magnet has a net moment or is an antiferromagnet in 4 of 7, gave moments to 7 of 18 that have no magnetic order, and made weak magnets' moments several times too large. Its competing phases and elements may have used any of our builds. Put on one zero, their energies agreed within 0.13 meV per atom in nine of ten, but about one magnetic run in fifty ended in another state."}, "notes": ["The moments are spins alone, and a site's is that within a sphere whose radius is about 0.4 of its atom's shortest bond.", "A label such as Ga1 counts that element's sites, in the structure's order."], "caution": "Some of these results are doubtful; see the notes after them.", "structure": {"cell": {"a": 8.959, "b": 8.747, "c": 15.129}, "sites": [["Sr", "8f", 0.25, 0.25, 0.25], ["Sr", "8g", 0.2415, 0, 0], ["Cu", "8i", 0, 0, 0.1668], ["Ga", "8i", 0, 0, 0.331], ["Ga", "16m", 0, 0.2497, 0.0849]], "relaxed_in": "r²SCAN", "starting_structure": "a calculated one from the Alexandria database"}, "values": {"magnetic_order": "antiferromagnetic", "kind_of_order_is_decided_in_this_method": true, "net_moment_μB_per_formula_unit": 0.0, "site_moments_μB": {"Ga1": [0.05, -0.05], "Ga2": [0.06, -0.06]}, "list_of_orders": [{"order": "the ground state's order", "energy_meV_per_magnetic_atom": -6.6}, {"order": "no moments", "energy_meV_per_magnetic_atom": 0}]}, "ground_state": {"method": "r²SCAN", "program": "dft", "energy_above_hull_meV_per_atom": 48}, "notes_on_the_results": {"notes": ["By their coarse meshes of k-points, the list's energies can be several meV off.", "Spins are opposed in all of the Ga1–Ga2 pairs at 2.53 Å and in all of the Ga2–Ga2 pairs at 2.57 Å. Only some starts reach its moments, and DFT often gives such a metal moments that the real one lacks, so this one's may not be real.", "This is the lowest state found from seven collinear starts. The list's distances and energies, per Ga, are from rougher runs with fewer k-points, on the structure relaxed from parallel spins. With the two compared states relaxed and with the full k-points, this state lies 6.9 meV per Ga below the state without moments."]}}